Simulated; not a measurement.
{"formula": "Ti4PdZn3", "space_group": "Pmma", "property": "altermagnetism and spin splitting", "method": {"name": "r²SCAN", "program": "dft", "known_error": "Its classing of a given order agreed with a second analysis for all 137 antiferromagnets in our tests, so it is as sure as the calculated order and structure."}, "notes": ["The remaining notes are on the crystal's structure and ground state.", "r²SCAN can give a metal moments that are too large, or that the real one lacks, and can choose the wrong order."], "structure": {"cell": {"a": 9.048, "b": 5.697, "c": 4.794}, "sites": [["Ti", "4g", 0, 0.2512, 0], ["Ti", "4k", 0.25, 0.2516, 0.3437], ["Pd", "2c", 0, 0, 0.5], ["Zn", "2d", 0, 0.5, 0.5], ["Zn", "2e", 0.25, 0, 0.8353], ["Zn", "2f", 0.25, 0.5, 0.8406]], "relaxed_in": "r²SCAN", "starting_structure": "a calculated one from the Alexandria database"}, "values": {"is_altermagnet": false, "largest_spin_moment_within_a_sphere_μB": 0.82, "best_other_order_less_best_altermagnet_meV_per_magnetic_atom": -37}, "ground_state": {"method": "r²SCAN", "program": "dft", "energy_above_hull_meV_per_atom": 37, "magnetic_order": "antiferromagnetic"}, "notes_on_the_results": {"notes": ["In the calculated order, spins are parallel out to 2.87 Å, and opposed in all of the Ti1–Ti2 pairs at 3.88 Å and in none at 3.98 Å. An element's sites are numbered as they come in the structure. The real crystal's pattern can be another.", "It isn't an altermagnet, since a translation takes one spin's atoms to the other's, which makes the two spins' bands the same at every k-point. Of the orders that were searched, the best altermagnet lies 37 meV per Ti higher. That compares the best order of each sort on the structure and k-points of the search's rougher runs, and so leaves out what each gains by relaxing."]}}